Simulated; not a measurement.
{"formula": "V2P5O16", "space_group": "P2/c", "property": "orbital make-up of the electronic states", "method": {"name": "r²SCAN+U (U = 1 eV on V), with Löwdin's projections of the states", "program": "our DFT code", "known_error": "In our tests on eleven compounds of Cr to Ni, VASP's U, which acts on other orbitals than our DFT code's, gave the d states 1 to 9 points more of the valence edge, in one made the lowest empty state another band's, and moved the d states' centre up by up to 0.4 eV and the anion's p down by up to 0.6 in the five where those were compared, while another choice of orbitals often changes a share by 10 to 60% of itself."}, "notes": ["Our DFT code projects the states on free atoms' orbitals, made orthogonal by Löwdin's method, and our own script averages over energy, so counts and shares are approximate.", "A shell's centre is the mean energy of the middle 80% of its filled states, over all its element's atoms, and its marks are the means around their 10% and 90% points. Its count includes its share of the bonds, so a formally empty shell has one too.", "What a shell has below the lowest energy that is counted, as in the 2s bands of N, O and F, is left out, so its count can be short.", "Energies are from the Fermi level, and states are counted down to −12 eV. A shell may have gaps between its marks, so its centre is a mean and needn't be a level. Weight in a distant band can pull a mark far out, and the centre too.", "The U lowers the filled states of the shell that it acts on and raises the empty ones, so these figures depend on its size.", "Densities of states are of both spins, and are converged to about 5%, except beside narrow peaks and in dips. Those at the Fermi level are averaged over about 0.1 eV, so beside a steep edge they take in its tail.", "The rest of the states lies in shells that aren't named, such as most elements' outer s, or in no orbital, as between the atoms. Most metals' empty p shells aren't projected on, so their neighbours' counts and shares take in part of that weight.", "The remaining notes are on the crystal's structure and ground state.", "r²SCAN+U can choose the wrong magnetic order, or give one to a crystal that really has none."], "caution": "The crystal's structure or ground state is in some doubt; see the notes after the results.", "structure": {"cell": {"a": 5.04, "b": 6.721, "c": 18.832, "beta": 89.97}, "sites": [["V", "4g", 0.2464, 0.1802, 0.4063], ["P", "2e", 0, 0.2664, 0.25], ["P", "4g", 0.2471, 0.1251, 0.5765], ["P", "4g", 0.2604, 0.4622, 0.1304], ["O", "4g", 0.0349, 0.0439, 0.9263], ["O", "4g", 0.0643, 0.3619, 0.0831], ["O", "4g", 0.1518, 0.1512, 0.3039], ["O", "4g", 0.2005, 0.4151, 0.212], ["O", "4g", 0.2232, 0.3066, 0.6321], ["O", "4g", 0.3379, 0.2109, 0.5066], ["O", "4g", 0.4379, 0.0173, 0.1114], ["O", "4g", 0.452, 0.4174, 0.383]], "relaxed_in": "r²SCAN+U (U = 1 eV on V)", "starting_structure": "a calculated one from the Materials Project"}, "values": {"filled_shells": {"V 3d": {"electrons_per_atom": 2.9, "centre_eV": -3.43, "lower_mark_eV": -7.8, "upper_mark_eV": -0.3}, "P 3p": {"electrons_per_atom": 1.0, "centre_eV": -7.14, "lower_mark_eV": -10.0, "upper_mark_eV": -3.8}, "O 2p": {"electrons_per_atom": 4.8, "centre_eV": -4.85, "lower_mark_eV": -8.3, "upper_mark_eV": -2.6}}, "states_at_the_fermi_level_per_eV_per_atom": 0.16, "mean_states_per_eV_per_atom_in_ranges_from_the_fermi_level": {"−1.5 to 0 eV": 0.087, "−0.3 to 0 eV": 0.15, "0 to 0.3 eV": 0.14, "0 to 1.5 eV": 0.087}, "shares_at_the_fermi_level_percent": {"V 3d": 74, "O 2p": 23, "P 3p": 1, "the rest": 2}, "states_at_the_fermi_level_per_eV_per_atom_of_its_element": {"V 3d": 1.32, "P 3p": 0.009, "O 2p": 0.051}}, "ground_state": {"method": "r²SCAN+U", "program": "our DFT code", "energy_above_hull_meV_per_atom": 3, "magnetic_order": "ferromagnetic", "kind_of_order_is_decided_in_this_method": false}, "notes_on_the_results": {"notes": ["Within 1.5 eV of the Fermi level the density of states, per eV and atom and averaged over about 0.1 eV, is highest (0.28) at +1.10 eV. It stays above half of that from +0.93 to +1.23 eV. Unaveraged, it is under 0.002, as in a gap or a very light band, from about −2.08 to −0.93 eV.", "The remaining notes are on the crystal's structure and ground state.", "The magnetic order is undecided, since the lowest states are too close to rank with confidence.", "The electrons with a U may settle in several states, and this is the lowest that a search found in this cell.", "The ground state's Fermi level lies about 0.9 eV above a gap of about 1.2 eV, with 6 electrons between them for every 46 atoms, and about 0.2 eV below a gap of about 0.7 eV, with 2 holes between them for every 46 atoms.", "The crystal comes out as a metal with its U, which suits insulators: a U favours moments, and an order of charges or orbitals that would open a gap can be missed."]}, "run_times": {"this_property": ["Our DFT code, r²SCAN+U single point with density of states (46 atoms, 126 k-points, 520-point k-mesh for the density of states, spin-polarised): 7.8 min on 16 vCPUs (AMD EPYC)."]}}